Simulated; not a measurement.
{"formula": "Y", "space_group": "P6_3/mmc", "property": "magnetic order and moments", "units": {"net spin moment": "μB per formula unit", "spin moment of Y": "μB"}, "notes": ["An atom's calculated moment is the spin within a sphere whose radius is about 0.4 of its shortest bond. That isn't what is measured: in an ionic crystal it leaves out part of the ion's spin, a tenth in one test. So no difference from a measured moment is worked out.", "The measured volume is a single paper's, mostly at room temperature, and other papers' can differ from it by 1 or 2%.", "A ground state's magnetic order is among collinear orders.", "A ground state's net spin moment is of the spins alone.", "A ground state's spin moment of Y is of the spin within an atomic sphere.", "A hybrid's magnetic order is among a few collinear orders from r²SCAN's search.", "The starting structure is a measured one from the Crystallography Open Database, with 2 atoms in the primitive cell.", "Each ground state has the lowest of a few collinear magnetic orders, which needn't be the real crystal's.", "A method without structure_from relaxed the crystal itself. Its time sums all of its runs on this crystal, with any search of magnetic orders. A method with structure_from starts from that ground state, whose runs its time leaves out, and so does one with relaxed_again_from, which then relaxes the crystal by its own method. Runs on elements and free atoms, which many crystals share, are mostly left out too. Machines differ, so like runs' times can differ severalfold. K-points are counted before symmetry."], "calculated": {"the local density approximation": [{"method": "LDA", "program": "our DFT code", "values": {"magnetic order": "none", "net spin moment": 0.0, "spin moment of Y": 0.0}, "volume_above_measured_percent": -9.3, "vCPU_hours": 0.063, "longest_run": "Our DFT code, LDA single point (4 atoms, 576 k-points, spin-polarised, light settings): 13 s on 4 vCPUs (AMD EPYC)"}], "GGAs": [{"method": "BLYP", "program": "our DFT code", "values": {"magnetic order": "none", "net spin moment": 0.0, "spin moment of Y": 0.0}, "volume_above_measured_percent": 2.2, "vCPU_hours": 0.064, "longest_run": "Our DFT code, BLYP relaxation (2 atoms, 1,764 k-points, 4 steps): 13 s on 4 vCPUs (Intel Xeon)"}, {"method": "PBE", "program": "our DFT code", "values": {"magnetic order": "none", "net spin moment": 0.0, "spin moment of Y": 0.0}, "volume_above_measured_percent": -0.4, "vCPU_hours": 0.088, "longest_run": "Our DFT code, PBE single point (4 atoms, 576 k-points, spin-polarised, light settings): 29 s on 4 vCPUs (Intel Xeon)"}, {"method": "PBEsol", "program": "our DFT code", "values": {"magnetic order": "none", "net spin moment": 0.0, "spin moment of Y": 0.0}, "volume_above_measured_percent": -5.1, "vCPU_hours": 0.084, "longest_run": "Our DFT code, PBEsol single point (4 atoms, 576 k-points, spin-polarised, light settings): 27 s on 4 vCPUs (Intel Xeon)"}, {"method": "revPBE", "program": "our DFT code", "values": {"magnetic order": "none", "net spin moment": 0.0, "spin moment of Y": 0.0}, "volume_above_measured_percent": 2.3, "vCPU_hours": 0.072, "longest_run": "Our DFT code, revPBE single point (4 atoms, 576 k-points, spin-polarised, light settings): 19 s on 4 vCPUs (AMD EPYC)"}, {"method": "RPBE", "program": "our DFT code", "values": {"magnetic order": "none", "net spin moment": 0.0, "spin moment of Y": 0.0}, "volume_above_measured_percent": 3.4, "vCPU_hours": 0.17, "longest_run": "Our DFT code, RPBE single point (4 atoms, 576 k-points, spin-polarised, light settings): 34 s on 4 vCPUs (Intel Xeon)"}], "GGAs with dispersion forces": [{"method": "BEEF-vdW", "program": "VASP 6.6.1", "values": {"magnetic order": "none", "net spin moment": 0.0, "spin moment of Y": 0.0}, "volume_above_measured_percent": -0.6}, {"method": "optB86b-vdW", "program": "VASP 6.6.1", "values": {"magnetic order": "none", "net spin moment": 0.0, "spin moment of Y": 0.0}, "volume_above_measured_percent": -3.8}, {"method": "PBE+D3", "program": "our DFT code", "values": {"magnetic order": "none", "net spin moment": 0.0, "spin moment of Y": 0.0}, "volume_above_measured_percent": -4.5, "vCPU_hours": 0.06, "longest_run": "Our DFT code, PBE+D3 single point (4 atoms, 576 k-points, spin-polarised, light settings): 13 s on 4 vCPUs (AMD EPYC)"}, {"method": "rev-vdW-DF2", "program": "VASP 6.6.1", "values": {"magnetic order": "none", "net spin moment": 0.0, "spin moment of Y": 0.0}, "volume_above_measured_percent": -3.5}, {"method": "revPBE+D3", "program": "our DFT code", "values": {"magnetic order": "none", "net spin moment": 0.0, "spin moment of Y": 0.0}, "volume_above_measured_percent": -5.1, "vCPU_hours": 0.12, "longest_run": "Our DFT code, revPBE+D3 single point (4 atoms, 576 k-points, spin-polarised, light settings): 37 s on 4 vCPUs (Intel Xeon)"}, {"method": "rVV10", "program": "VASP 6.6.1", "values": {"magnetic order": "none", "net spin moment": 0.0, "spin moment of Y": 0.0}, "volume_above_measured_percent": -1.0}, {"method": "vdW-DF-cx", "program": "VASP 6.6.1", "values": {"magnetic order": "none", "net spin moment": 0.0, "spin moment of Y": 0.0}, "volume_above_measured_percent": -4.5}, {"method": "vdW-DF2", "program": "VASP 6.6.1", "values": {"magnetic order": "none", "net spin moment": 0.0, "spin moment of Y": 0.0}, "volume_above_measured_percent": 1.9}, {"method": "vdW-DF3-opt2", "program": "VASP 6.6.1", "values": {"magnetic order": "none", "net spin moment": 0.0, "spin moment of Y": 0.0}, "volume_above_measured_percent": -4.1}], "meta-GGAs": [{"method": "LAK", "program": "VASP 6.6.1", "qualified_as": {"magnetic order": "undecided"}, "values": {"magnetic order": "ferromagnetic", "net spin moment": 0.74, "spin moment of Y": 0.44}, "volume_above_measured_percent": 6.7}, {"method": "MS2", "program": "VASP 6.6.1", "notes": ["In our tests on magnetic metals, MS2's runs in VASP on one structure settled in states up to 0.17 eV per atom apart."], "values": {"magnetic order": "ferromagnetic", "net spin moment": 0.58, "spin moment of Y": 0.34}, "volume_above_measured_percent": 0.9}, {"method": "revTPSS", "program": "VASP 6.6.1", "values": {"magnetic order": "none", "net spin moment": 0.0, "spin moment of Y": 0.0}, "volume_above_measured_percent": -2.2}, {"method": "r²SCAN", "program": "our DFT code", "values": {"magnetic order": "ferromagnetic", "net spin moment": 0.69, "spin moment of Y": 0.41}, "volume_above_measured_percent": 2.2, "vCPU_hours": 0.7, "longest_run": "Our DFT code, r²SCAN single point (4 atoms, 504 k-points, spin-polarised, light settings): 84 s on 4 vCPUs (Intel Xeon)"}, {"method": "r²SCAN", "program": "VASP 6.6.1", "values": {"magnetic order": "ferromagnetic", "net spin moment": 0.68, "spin moment of Y": 0.41}, "volume_above_measured_percent": 2.4}, {"method": "r²SCAN+D3", "program": "our DFT code", "values": {"magnetic order": "ferromagnetic", "net spin moment": 0.68, "spin moment of Y": 0.41}, "volume_above_measured_percent": 0.3, "vCPU_hours": 1.1, "longest_run": "Our DFT code, r²SCAN+D3 single point (4 atoms, 576 k-points, spin-polarised, light settings): 1.9 min on 4 vCPUs (AMD EPYC)"}, {"method": "r²SCAN+D4", "program": "our DFT code", "values": {"magnetic order": "ferromagnetic", "net spin moment": 0.69, "spin moment of Y": 0.41}, "volume_above_measured_percent": 1.4, "vCPU_hours": 0.78, "longest_run": "Our DFT code, r²SCAN+D4 single point (4 atoms, 576 k-points, spin-polarised, light settings): 66 s on 16 vCPUs (AMD EPYC)"}, {"method": "r²SCAN+rVV10", "program": "our DFT code", "values": {"magnetic order": "ferromagnetic", "net spin moment": 0.69, "spin moment of Y": 0.41}, "volume_above_measured_percent": 0.9, "vCPU_hours": 1.0, "longest_run": "Our DFT code, r²SCAN+rVV10 single point (8 atoms, 288 k-points, spin-polarised, light settings): 82 s on 16 vCPUs (AMD EPYC)"}, {"method": "SCAN", "program": "VASP 6.6.1", "values": {"magnetic order": "ferromagnetic", "net spin moment": 0.65, "spin moment of Y": 0.4}, "volume_above_measured_percent": 1.9}], "hybrid functionals": [{"method": "B3LYP", "program": "our DFT code", "qualified_as": {"magnetic order": "undecided"}, "notes": ["In a magnetic alloy or element, B3LYP has several states of the d orbitals, and one of lower symmetry may lie below this one. In our tests in HSE06 one did in four of eight such metals, by 0.04 to 0.21 eV per atom. Opposed spins can themselves lower the symmetry and reach such a state, so the difference between the two orders may be off by as much."], "values": {"magnetic order": "ferromagnetic", "net spin moment": 0.62, "spin moment of Y": 0.37}, "volume_above_measured_percent": 3.7, "vCPU_hours": 8.2, "longest_run": "Our DFT code, B3LYP relaxation (4 atoms, 484 k-points, spin-polarised, 4 steps): 11 min on 16 vCPUs (AMD EPYC)"}, {"method": "HSE06", "program": "our DFT code", "qualified_as": {"magnetic order": "undecided"}, "notes": ["In a magnetic alloy or element, HSE06 has several states of the d orbitals, and one of lower symmetry may lie below this one. In our tests in HSE06 one did in four of eight such metals, by 0.04 to 0.21 eV per atom. Opposed spins can themselves lower the symmetry and reach such a state, so the difference between the two orders may be off by as much."], "values": {"magnetic order": "ferromagnetic", "net spin moment": 0.71, "spin moment of Y": 0.41}, "volume_above_measured_percent": 2.9, "vCPU_hours": 4.1, "longest_run": "Our DFT code, HSE06 relaxation (2 atoms, 968 k-points, spin-polarised, 3 steps): 4.6 min on 16 vCPUs (Intel Xeon)"}, {"method": "HSE06+D3", "program": "our DFT code", "qualified_as": {"magnetic order": "undecided"}, "notes": ["In a magnetic alloy or element, HSE06+D3 has several states of the d orbitals, and one of lower symmetry may lie below this one. In our tests in HSE06 one did in four of eight such metals, by 0.04 to 0.21 eV per atom. Opposed spins can themselves lower the symmetry and reach such a state, so the difference between the two orders may be off by as much."], "values": {"magnetic order": "ferromagnetic", "net spin moment": 0.7, "spin moment of Y": 0.41}, "volume_above_measured_percent": -3.3, "vCPU_hours": 4.9, "longest_run": "Our DFT code, HSE06+D3 relaxation (2 atoms, 968 k-points, spin-polarised, 4 steps): 4.6 min on 16 vCPUs (Intel Xeon)"}, {"method": "HSEsol", "program": "our DFT code", "qualified_as": {"magnetic order": "undecided"}, "notes": ["In a magnetic alloy or element, HSEsol has several states of the d orbitals, and one of lower symmetry may lie below this one. In our tests in HSE06 one did in four of eight such metals, by 0.04 to 0.21 eV per atom. Opposed spins can themselves lower the symmetry and reach such a state, so the difference between the two orders may be off by as much."], "values": {"magnetic order": "ferromagnetic", "net spin moment": 0.69, "spin moment of Y": 0.4}, "volume_above_measured_percent": -0.5, "vCPU_hours": 5.7, "longest_run": "Our DFT code, HSEsol relaxation (4 atoms, 484 k-points, spin-polarised, 4 steps): 8.2 min on 16 vCPUs (AMD EPYC)"}, {"method": "PBE0", "program": "our DFT code", "qualified_as": {"magnetic order": "undecided"}, "notes": ["In a magnetic alloy or element, PBE0 has several states of the d orbitals, and one of lower symmetry may lie below this one. In our tests in HSE06 one did in four of eight such metals, by 0.04 to 0.21 eV per atom. Opposed spins can themselves lower the symmetry and reach such a state, so the difference between the two orders may be off by as much."], "values": {"magnetic order": "ferromagnetic", "net spin moment": 0.69, "spin moment of Y": 0.4}, "volume_above_measured_percent": 2.9, "vCPU_hours": 9.1, "longest_run": "Our DFT code, PBE0 single point (4 atoms, 484 k-points, spin-polarised): 13 min on 16 vCPUs (AMD EPYC)"}, {"method": "r²SCAN0", "program": "our DFT code", "qualified_as": {"magnetic order": "undecided", "net spin moment": "in its own antiferromagnetic order"}, "notes": ["In a magnetic alloy or element, r²SCAN0 has several states of the d orbitals, and one of lower symmetry may lie below this one. In our tests in HSE06 one did in four of eight such metals, by 0.04 to 0.21 eV per atom. Opposed spins can themselves lower the symmetry and reach such a state, so the difference between the two orders may be off by as much."], "values": {"magnetic order": "antiferromagnetic", "net spin moment": 0.0, "spin moment of Y": 0.41}, "volume_above_measured_percent": 3.1, "vCPU_hours": 6.2, "longest_run": "Our DFT code, r²SCAN0 relaxation (4 atoms, 484 k-points, spin-polarised, 4 steps): 13 min on 16 vCPUs (AMD EPYC)"}, {"method": "r²SCANh", "program": "our DFT code", "qualified_as": {"magnetic order": "undecided"}, "notes": ["In a magnetic alloy or element, r²SCANh has several states of the d orbitals, and one of lower symmetry may lie below this one. In our tests in HSE06 one did in four of eight such metals, by 0.04 to 0.21 eV per atom. Opposed spins can themselves lower the symmetry and reach such a state, so the difference between the two orders may be off by as much."], "values": {"magnetic order": "ferromagnetic", "net spin moment": 0.75, "spin moment of Y": 0.44}, "volume_above_measured_percent": 3.0, "vCPU_hours": 4.7, "longest_run": "Our DFT code, r²SCANh relaxation (4 atoms, 484 k-points, spin-polarised, 4 steps): 7.1 min on 16 vCPUs (Intel Xeon)"}]}, "without_a_value": [{"methods": ["AM05 in VASP"], "why": "Our set-up doesn't run it."}, {"methods": ["optB88-vdW in VASP"], "why": "Our set-up doesn't run it."}, {"methods": ["OFR2 in VASP"], "why": "Our set-up doesn't run it."}]}